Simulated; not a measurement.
{"formula": "Sc3Au2Ga3", "space_group": "P-62m", "property": "electric field gradients and quadrupole couplings", "method": {"name": "r²SCAN", "program": "dft", "known_error": "These runs use's own PAW data, which differ from the ground state's."}, "notes": ["The gradients are for atoms at rest. Vzz is the tensor's principal value of largest size. A coupling is the size of eQVzz/h, for the isotope's tabulated quadrupole moment Q (Stone, IAEA, INDC(NDS)-0833, 2021).", "Spin–orbit coupling is left out, which can move the gradients at and beside Au. In our tests it moved some heavy elements' by next to nothing, and Bi's in Bi₂Se₃ by over half."], "caution": "Some of these results are doubtful; see the notes after them.", "structure": {"cell": {"a": 7.135, "c": 3.437}, "sites": [["Sc", "3f", 0.3911, 0, 0], ["Au", "2d", "1/3", "2/3", 0.5], ["Ga", "3g", 0.7682, 0, 0.5]], "relaxed_in": "r²SCAN", "starting_structure": "a calculated one from the Alexandria database"}, "values": {"sites": {"Sc": {"Vzz_1e21_V_per_m2": 2.7, "asymmetry": 0.84, "isotope": "45Sc", "quadrupole_coupling_size_MHz": 14.4, "highest_NQR_line_MHz": 2.85}, "Au": {"Vzz_1e21_V_per_m2": 10.3, "asymmetry": 0.0, "Vzz_axis": "along c", "isotope": "197Au", "quadrupole_coupling_size_MHz": 137, "highest_NQR_line_MHz": 68.3}, "Ga": {"Vzz_1e21_V_per_m2": -6.45, "asymmetry": 0.15, "isotope": "69Ga", "quadrupole_coupling_size_MHz": 26.7, "highest_NQR_line_MHz": 13.4}}}, "ground_state": {"method": "r²SCAN", "program": "dft", "energy_above_hull_meV_per_atom": 90, "magnetic_order": "none"}, "notes_on_the_results": {"notes": ["By Löwdin's projections in the DFT code, Au's d orbitals hold 9.53 electrons, and dxy + dx²−y² − (dxz + dyz)/2 − dz² is −0.03, with z along the axis of Vzz. These counts move charge from anions to cations, so they compare only between sites with like neighbours, and to about 0.03 electron. A positive imbalance makes Vzz more positive, but uneven p orbitals, which aren't counted, often outweigh it.", "The gradient at Au is less sure than the known error says. Those of linear gold(I) were 11 to 38% too small, and those of square-planar gold(III) up to 1.9 mm/s off, most of all where the measured one is near zero.", "At Sc and Ga, a coarser mesh of k-points may change the gradient by up to a quarter, or by 0.04 × 10²¹ V/m² where it is small.", "Where the asymmetry is near 1, Vzz's sign and axis say little."]}, "run_times": {"this_property": ["r²SCAN single point with electric field gradients (8 atoms, 3,456 k-points): 89 s on 4 vCPUs (Intel Xeon).", "r²SCAN single point with electric field gradients on a coarser k-mesh as a check (8 atoms, 1,539 k-points): 30 s on 4 vCPUs (Intel Xeon).", "r²SCAN single point (8 atoms, 686 k-points): 23 s on 4 vCPUs (Intel Xeon).", "Together these used 9.5 vCPU-minutes."]}}